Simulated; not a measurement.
{"formula": "La2Mn2Si2C", "space_group": "C2/m", "property": "orbital make-up of the electronic states", "method": {"name": "r²SCAN, with Löwdin's projections of the states", "program": "our DFT code", "known_error": "In our tests on 61 crystals, our DFT code and VASP agreed within 0.05 eV on a centre and 1 point on a share nine times in ten, but another choice of orbitals often changes a share by 10 to 60% of itself, and typically moves a centre by 0.1 eV, or by 0.3 for an early metal's d and 0.7 for a metal's p."}, "notes": ["Our DFT code projects the states on free atoms' orbitals, made orthogonal by Löwdin's method, and our own script averages over energy, so counts and shares are approximate.", "A shell's centre is the mean energy of the middle 80% of its filled states, over all its element's atoms, and its marks are the means around their 10% and 90% points. Its count includes its share of the bonds, so a formally empty shell has one too.", "Energies are from the Fermi level, and states are counted down to −12 eV, or −17 for La 5d, Si 3p and C 2p. A shell may have gaps between its marks, so its centre is a mean and needn't be a level. Weight in a distant band can pull a mark far out, and the centre too.", "Densities of states are of both spins, and are converged to about 5%, except beside narrow peaks and in dips. Those at the Fermi level are averaged over about 0.1 eV, so beside a steep edge they take in its tail.", "The rest of the states lies in shells that aren't named, such as most elements' outer s, or in no orbital, as between the atoms. Most metals' empty p shells aren't projected on, so their neighbours' counts and shares take in part of that weight.", "The d shell of La is wide enough to take in part of the neighbours' states, so its weight in the filled states and at the Fermi level can be too high.", "The f shell of La is empty in the free atom, so its count is mixed in from other states, and its weight in the filled states and at the Fermi level depends much on the projection.", "The remaining notes are on the crystal's structure and ground state.", "r²SCAN can give a metal moments that are too large, or that the real one lacks, and can choose the wrong order."], "values": {"filled_shells": {"La 5d": {"electrons_per_atom": 2.2, "centre_eV": null, "lower_mark_eV": null, "upper_mark_eV": -0.5}, "La 4f": {"electrons_per_atom": 0.2, "centre_eV": -1.98, "lower_mark_eV": -5.5, "upper_mark_eV": -0.3}, "Mn 3d": {"electrons_per_atom": 5.7, "centre_eV": -2.81, "lower_mark_eV": -4.5, "upper_mark_eV": -0.9}, "Si 3p": {"electrons_per_atom": 3.1, "centre_eV": -2.51, "lower_mark_eV": -4.5, "upper_mark_eV": -1.0}, "C 2p": {"electrons_per_atom": 3.2, "centre_eV": -3.36, "lower_mark_eV": -4.7, "upper_mark_eV": -1.6}}, "states_at_the_fermi_level_per_eV_per_atom": 0.47, "mean_states_per_eV_per_atom_in_ranges_from_the_fermi_level": {"−1.5 to 0 eV": 0.56, "−0.3 to 0 eV": 0.5, "0 to 0.3 eV": 0.46, "0 to 1.5 eV": 0.75}, "shares_at_the_fermi_level_percent": {"Mn 3d": 46, "La 5d": 29, "Si 3p": 7, "C 2p": 6, "La 4f": 4, "the rest": 8}, "states_at_the_fermi_level_per_eV_per_atom_of_its_element": {"La 5d": 0.49, "La 4f": 0.065, "Mn 3d": 0.76, "Si 3p": 0.12, "C 2p": 0.19}}, "structure": {"cell": {"a": 11.257, "b": 4.09, "c": 7.233, "beta": 126.89}, "sites": [["La", "4i", 0.4393, 0, 0.6982], ["Mn", "4i", 0.1923, 0, 0.081], ["Si", "4i", 0.171, 0, 0.724], ["C", "2a", 0, 0, 0]], "relaxed_in": "r²SCAN", "starting_structure": "a calculated one, made by putting other elements into a structure from the Materials Project or the Crystallography Open Database and relaxing it with the learned potential PET-OMat"}, "ground_state": {"method": "r²SCAN", "program": "our DFT code", "energy_above_hull_meV_per_atom": 30, "magnetic_order": "antiferromagnetic"}, "notes_on_the_results": {"notes": ["Part of La 5d lies far down, among the s bands, which pull its lower mark down to −8.1 eV, and can pull its centre too, which comes out at −2.72 eV, so neither is given as a value.", "Within 1.5 eV of the Fermi level the density of states, per eV and atom and averaged over about 0.1 eV, is highest (1.12) at +0.70 eV. Within 1.5 eV of the Fermi level it is lowest (0.32) at −0.45 eV."]}, "run_times": {"this_property": ["Our DFT code, r²SCAN single point with density of states (14 atoms, 180 k-points, 1,152-point k-mesh for the density of states, spin-polarised): 59 s on 16 vCPUs (AMD EPYC)."]}}